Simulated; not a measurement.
{"formula": "Hf3VC2As2", "space_group": "P3m1", "property": "Bader charges", "method": {"name": "r²SCAN, with Bader's analysis of the density", "program": "our DFT code", "known_error": "In our tests on over 100 crystals, our DFT code's and VASP's mean charges of an element differed by 0.01 e in the median, and by about 0.3 e at most, in perchlorates, where our DFT code's match a calculation with all the electrons."}, "notes": ["Sites are numbered by element in the order of the structure's list, and are given only where an element's atoms differ by 0.05 e or more.", "A Bader charge is not an oxidation state: in a salt it's usually smaller, and in an alloy it also counts how the atoms share the space.", "Our own script averages the atoms' charges, and gives any maximum of the density on a bond between two like atoms of a non-metal or metalloid to those atoms.", "Electrons between the atoms, as in an electride, count as an atom's unless the density has a maximum there.", "The values leave out spin–orbit coupling.", "The remaining notes are on the crystal's structure and ground state.", "A non-collinear magnetic order, of which none was calculated, may be lower.", "r²SCAN can give a metal moments that are too large, or that the real one lacks, and can choose the wrong order."], "caution": "The crystal's structure or ground state is in some doubt; see the notes after the results.", "values": {"mean_charges_e": {"Hf": 1.84, "V": 1.34, "C": -2.1, "As": -1.33}, "charges_of_unlike_sites_e": {"C1": -2.22, "C2": -1.98, "As1": -1.23, "As2": -1.43}, "mean_basin_volumes_Å3": {"Hf": 12.3, "V": 9.6, "C": 14.1, "As": 22.0}}, "structure": {"cell": {"a": 3.375, "c": 12.049}, "sites": [["Hf", "1a", 0, 0, 0], ["Hf", "1a", 0, 0, 0.3133], ["Hf", "1b", "1/3", "2/3", 0.5204], ["V", "1b", "1/3", "2/3", 0.8154], ["C", "1c", "2/3", "1/3", 0.4166], ["C", "1c", "2/3", "1/3", 0.9025], ["As", "1a", 0, 0, 0.6793], ["As", "1b", "1/3", "2/3", 0.1577]], "relaxed_in": "r²SCAN", "starting_structure": "a calculated one from the Open Quantum Materials Database"}, "ground_state": {"method": "r²SCAN", "program": "our DFT code", "energy_above_hull_meV_per_atom": 55, "magnetic_order": "antiferromagnetic"}, "notes_on_the_results": {"notes": ["The remaining notes are on the crystal's structure and ground state.", "In its magnetic order, a distortion strains the crystal by up to 0.2% and shifts atoms by up to 0.01 Å, which is averaged out in the structure that is given."]}, "run_times": {"this_property": ["Our DFT code, r²SCAN single point with Bader charges (16 atoms, 360 k-points, spin-polarised): 3.9 min on 16 vCPUs (AMD EPYC)."]}}